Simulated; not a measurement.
{"formula": "BaSrZn2O2Se2", "space_group": "P3m1", "property": "point defect", "of": {"defect": "F on O's site", "site": ["O", "1c", "2/3", "1/3", 0.4456]}, "method": {"name": "HSE06 supercell at one k-point, with the atoms held where r²SCAN left them after a search in PBEsol, and corrected for its size", "program": "VASP 6.6.1, with our DFT code for the band gap and the permittivities, and pydefect 0.10.1 for the correction"}, "notes": ["Charges from +1 to −1 were calculated, in a supercell of 56 atoms whose images lie 10.8 Å apart. There, at one mean-value k-point, away from Γ, VASP relaxed twelve defect structures with PBEsol, and then, with r²SCAN, the best at each charge that the defect held. A relaxation stops, often at its first step in the second functional, once it is predicted to gain under 4 meV more in the first or 8 meV in the second, and that gain is counted. One that runs out of steps may have up to 50 meV left. The size correction (after Kumagai and Oba) uses a static permittivity of 9.0 to 11.9 by axis. Of two sites it is on the one that is lowest at a charge of +1, by 0.03 eV in PBEsol. Its other charges were started only there, and on another site its levels may differ.", "Only the nearest neighbours are listed, so longer bonds may be left out.", "The remaining notes are on the crystal's structure and ground state.", "The gap in r²SCAN is typically 20 to 30% too narrow, by our tests."], "caution": "Some of these results are doubtful; see the notes after them.", "structure": {"cell": {"a": 4.091, "c": 12.048}, "sites": [["Ba", "1a", 0, 0, 0], ["Sr", "1b", "1/3", "2/3", 0.4996], ["Zn", "1c", "2/3", "1/3", 0.2891], ["Zn", "1c", "2/3", "1/3", 0.7716], ["O", "1c", "2/3", "1/3", 0.4456], ["O", "1c", "2/3", "1/3", 0.9285], ["Se", "1a", 0, 0, 0.6974], ["Se", "1b", "1/3", "2/3", 0.2145]], "relaxed_in": "r²SCAN", "starting_structure": "a calculated one from the Open Quantum Materials Database"}, "values": {"host_band_gap_eV": 3.14, "stable_charges": [1, 0], "further_charges_may_be_stable": true, "transition_levels": [{"charges": "+1/0", "above_valence_band_eV": 3.11, "below_conduction_band_eV": 0.03, "kind": "shallow donor"}]}, "ground_state": {"method": "r²SCAN", "program": "our DFT code", "energy_above_hull_meV_per_atom": 24, "magnetic_order": "none"}, "notes_on_the_results": {"notes": ["VASP then ran HSE06 on three of the defect's structures and on the perfect cell, with the atoms held. Those are the states that were stable in r²SCAN or might become so, and the hybrid hasn't tested any other charge. The valence-band top is the perfect cell's highest level, moved by r²SCAN's step from its k-point to the true top, and the gap of 3.1 eV is HSE06's by our DFT code.", "As the Fermi level rises through the gap, the defect's charge goes from +1 to 0. (+1/0) is shallow: no deeper state of its electron was found, and a hydrogen-like model with a calculated band mass of 0.22 free-electron masses binds it by roughly 0.026 eV. No negative state was found to be stable in the gap (but no starting structure put a second electron into the first one's distortion).", "Counting from the valence-band top, the study from r²SCAN's energies, in the same gap, has (+1/0) at 3.09 eV. That study's energy at a charge of 0 isn't plain r²SCAN's, whose self-interaction tends to spread a carrier. The trapped electron's energy is taken from its orbital, as calculated in the same structure without that carrier. Not all of that study's levels are settled.", "At a charge of +1, it has 1 Zn at 2.11 Å and 3 Sr at 2.57 Å, where O had 1 Zn at 1.89 Å and 3 Sr at 2.45 Å.", "A shallow level's depth isn't the hybrid's own, since the model takes its mass and permittivity from the study in r²SCAN. HSE06 often makes so wide a gap too narrow, by a few tenths of an eV or, in the widest, by over 2 eV, so levels may lie further from one edge or both than is given, and one just inside the true gap may be missed."], "on_the_method": {"known_error": "Twenty donors' levels were 0.13 eV from measured ones on average, but the eight deeper than 0.1 eV were 0.3 off and the worst 1.2."}}, "run_times": {"this_property": ["Our DFT code, r²SCAN single point (8 atoms, 72 k-points): 9 s on 4 vCPUs (AMD EPYC).", "Our DFT code, HSE06 single point (8 atoms, 72 k-points): 26 s on 16 vCPUs (AMD EPYC).", "Our DFT code, r²SCAN single point with band energies (8 atoms, 144 k-points, bands at 4 k-points): 9 s on 4 vCPUs (AMD EPYC).", "Our DFT code, r²SCAN DFPT Γ-point phonons, permittivity and Born charges with their ground state (8 atoms, 144 k-points, further k-points of its own for the field's response): 45 s on 16 vCPUs (AMD EPYC).", "pydefect, finite-size charge corrections, 16 runs: 2 to 4 s each on 4 vCPUs (AMD EPYC), summing to 48 s.", "Its runs, timed or not, include those on the perfect crystal, and the semilocal search for the defect's structures."]}}